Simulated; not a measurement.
{"formula": "YSc5N6", "space_group": "C2/m", "property": "self-trapping of a carrier as a small polaron", "of": {"carrier": "electron"}, "method": {"name": "r²SCAN supercell at one k-point, searched from several distortions in PBEsol, with the carrier's self-interaction avoided by taking its energy from an orbital of the distorted, neutral cell and its forces from a run with a twentieth of it", "program": "VASP 6.6.1, with our DFT code for the permittivities", "known_error": "In 34 cases in oxides and halides, of which only three were free holes, it agreed with measurement on whether a carrier traps itself."}, "notes": ["A starting distortion around a single atom was calculated for Sc and Y, and for no other element.", "Only a few of the crystal's bonds and sites were distorted, so a trap elsewhere isn't ruled out."], "caution": "The crystal's structure or ground state is in some doubt; see the notes after the results.", "structure": {"cell": {"a": 5.6, "b": 9.701, "c": 5.595, "beta": 109.46}, "sites": [["Y", "2a", 0, 0, 0], ["Sc", "2d", 0, 0.5, 0.5], ["Sc", "4g", 0, 0.3337, 0], ["Sc", "4h", 0, 0.1689, 0.5], ["N", "4i", 0.2582, 0, 0.7446], ["N", "8j", 0.2434, 0.3284, 0.7453]], "relaxed_in": "r²SCAN", "starting_structure": "a calculated one from the Alexandria database"}, "values": {"trapping_energy_eV": 0.0}, "ground_state": {"method": "r²SCAN", "program": "our DFT code", "energy_above_hull_meV_per_atom": 39, "magnetic_order": "none"}, "notes_on_the_results": {"notes": ["The supercell has 72 atoms, and its images lie 9.7 Å apart. In that cell, at one mean-value k-point, away from Γ, VASP relaxed five starting distortions with PBEsol, in which none bound the electron, and then the likeliest of them with r²SCAN. In r²SCAN, at that k-point, the undistorted cell's lowest empty orbital is 75% on Sc, 14% on Y and 11% on N, counting only what lies within spheres about the atoms, which would miss much of it if it is s-like.", "No self-trapped electron was found. From the likeliest starting structure it spread too far to count as localised in both functionals, even when the forces that it exerts on the atoms were artificially increased. So the trapping energy is given as 0. A large polaron, wider than the cell, isn't ruled out.", "The remaining notes are on the crystal's structure and ground state.", "In r²SCAN, a gap as narrow as this crystal's is often half the real one, or less."]}, "run_times": {"this_property": ["Our DFT code, r²SCAN single point (12 atoms, 4×4×4 k-mesh): 7 s on 4 vCPUs (Intel Xeon 6975P-C).", "Our DFT code, r²SCAN DFPT Γ-point phonons, permittivity and Born charges with their ground state (12 atoms, 180 k-points, 8×8×8 k-mesh for the density and further k-points of its own for the field's response): 1.9 min on 16 vCPUs (AMD EPYC)."]}}